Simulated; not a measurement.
{"material": "amorphous Sb₃₅Ge₂₅Se₄₀", "nominal_atomic_percent": {"Ge": 25.0, "Sb": 35.0, "Se": 40.0}, "how_its_cells_were_made": "A learned potential (a NEP) cooled 6 melts of about 100 atoms (starting temperature 1200 K) at 0.7 K/ps, under 0.3 GPa, and another, PET-MAD, annealed them. VASP, in r²SCAN+rVV10 without spin, then relaxed each glass's atoms and volume at 0 K. The melts were cooled under a load, which was chosen to bring six trial glasses near their measured densities. So fast a quench leaves more disorder than a real glass has, and the composition may really crystallise or unmix.", "cell": "Number 3 of 6. One cell's values scatter about the glass's.", "atoms_in_the_cell": {"Ge": 24, "Sb": 34, "Se": 39}, "structure": {"method": "A learned potential's quench, last relaxed in r²SCAN+rVV10 by our DFT code.", "cubic_cell_side_angstrom": 14.119, "positions_angstrom": {"Ge": [[4.89, 7.0, 4.5], [9.53, 6.01, 0.89], [7.47, 5.02, 1.84], [13.31, 1.33, 9.92], [0.14, 1.18, 6.36], [13.05, 9.93, 8.47], [11.95, 2.02, 6.54], [7.23, 13.63, 4.37], [4.98, 1.07, 0.98], [9.74, 3.95, 11.96], [5.13, 0.72, 11.36], [6.71, 10.12, 4.02], [8.41, 1.25, 1.83], [6.0, 6.96, 2.27], [9.0, 10.79, 7.04], [2.08, 2.62, 2.13], [9.82, 11.51, 10.23], [7.69, 12.65, 9.8], [4.24, 12.22, 6.23], [12.45, 7.12, 3.09], [4.71, 1.5, 7.74], [7.86, 8.95, 8.37], [2.5, 6.03, 2.16], [1.2, 11.07, 8.13]], "Sb": [[10.28, 8.31, 13.79], [6.06, 8.93, 11.9], [13.51, 9.42, 11.1], [1.55, 7.6, 10.4], [0.77, 6.88, 6.51], [0.56, 13.57, 4.36], [12.37, 6.96, 12.28], [6.0, 5.48, 10.34], [11.46, 7.98, 7.53], [13.02, 5.7, 8.4], [0.75, 9.84, 1.95], [0.28, 4.69, 4.61], [10.54, 2.43, 2.89], [11.41, 12.14, 1.63], [5.63, 11.72, 11.23], [7.42, 1.86, 7.68], [5.71, 4.98, 6.12], [14.03, 5.73, 1.17], [8.73, 4.34, 4.13], [5.36, 9.65, 9.22], [10.83, 0.15, 12.39], [8.07, 6.54, 6.88], [11.86, 4.61, 5.99], [11.99, 12.5, 4.53], [2.77, 12.54, 13.95], [8.26, 4.45, 8.86], [3.18, 8.89, 12.52], [0.73, 1.61, 13.15], [2.93, 3.21, 8.83], [11.3, 11.96, 8.03], [10.23, 0.58, 5.12], [6.09, 3.7, 14.03], [13.06, 8.68, 5.24], [2.54, 8.69, 7.96]], "Se": [[7.81, 0.97, 10.12], [9.0, 10.5, 4.65], [9.31, 9.15, 10.32], [11.28, 1.87, 8.84], [7.61, 5.38, 12.56], [7.87, 1.73, 13.68], [4.63, 3.34, 11.01], [13.87, 11.81, 0.65], [4.09, 0.55, 5.64], [6.41, 1.61, 3.16], [11.49, 9.02, 1.87], [4.39, 13.81, 9.2], [10.52, 5.97, 10.72], [5.37, 12.91, 0.19], [7.42, 12.6, 7.41], [3.51, 4.14, 3.3], [13.95, 2.47, 2.82], [2.49, 11.24, 11.64], [1.64, 3.04, 6.1], [10.03, 6.52, 3.3], [3.18, 10.41, 1.36], [0.49, 7.99, 0.03], [8.51, 13.04, 2.23], [2.28, 3.53, 14.05], [10.25, 11.75, 12.61], [6.89, 9.14, 1.86], [5.27, 12.03, 3.82], [0.83, 0.38, 8.48], [11.71, 0.46, 0.71], [13.09, 13.53, 11.31], [1.73, 11.5, 5.61], [13.76, 3.18, 11.34], [2.67, 7.69, 3.9], [2.47, 0.56, 11.61], [2.97, 0.46, 2.27], [4.32, 6.58, 0.58], [5.65, 8.9, 5.74], [3.99, 5.5, 8.0], [10.93, 4.24, 0.11]]}}, "density": {"method": "The volume that VASP's r²SCAN+rVV10 gave after the learned potential's quench.", "known_error": "It was about 4% under the measured density in 32 chalcogenide glasses and films.", "g_per_cm3": 5.29}, "thermal_conductivity": {"method": "Calculated by the harmonic theory of Allen and Feldman, in r²SCAN+rVV10 without spin, by our plane-wave PAW DFT code. That relaxed the cell's atoms again at its volume, to 0.003 eV/Å, and found its force constants by perturbation theory, at 300 eV and Γ. They were interpolated to 4×4×4 wavevectors, with the long-ranged forces of the Born charges. A mode's diffusivity sums its couplings to the others by the heat flux, and we gave that sum's delta function a Gaussian's standard deviation of 0.38 meV, which is four spacings of the lower half of the modes. The modes have Bose–Einstein statistics, and the structure is frozen at every temperature. Anharmonicity, the long free paths of sound waves, any electrons' heat and a film's interfaces are left out.", "known_error": "It usually reads low, and it failed its check on changes. For about 35 chalcogenide glasses and films at room temperature, it gave a median of about 0.75 of the measured value, and 0.6 to 1.15 for eight in ten. Most bulk selenides read about 0.7, as did Ge₂Sb₂Te₅, the best-measured film, while one laboratory's films and two Te-rich glasses mostly read high. It followed the changes among bulk Ge–Ga–Se glasses, but among like tellurides it did worse than assuming none. Other temperatures are unchecked, and many such glasses soften or crystallise below 600 K.", "at_300_k_w_per_m_k": 0.166, "along_x_y_and_z_at_300_k_w_per_m_k": [0.167, 0.167, 0.163], "by_temperature_w_per_m_k": {"100 K": 0.152, "150 K": 0.16, "200 K": 0.163, "250 K": 0.165, "300 K": 0.166, "400 K": 0.167, "500 K": 0.167, "600 K": 0.167}}, "dielectric_response": {"method": "Perturbation theory in r²SCAN+rVV10 by our DFT code, on one shifted k-point, with the ions' part from the harmonic modes at Γ. One soft mode can dominate that part in a cell.", "known_error": "These weren't checked against measurements, and defect levels in a quenched cell's gap can inflate them. In 99 chalcogenide cells the electronic constant was a median 6% above that of a method in VASP, and the static one 9%. In this cell, the program warned that the k-points may be too few for this response.", "electronic_dielectric_constant": 15.5, "static_dielectric_constant": 27.4, "mean_born_charges_e": {"Ge": 1.85, "Sb": 1.15, "Se": -2.15}}, "run_times": ["r²SCAN+rVV10 relaxation, perturbation theory with a field and Allen–Feldman sums in our DFT code (97 atoms): 1,039 s on 16 vCPUs (AMD EPYC)."]}